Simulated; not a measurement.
{"formula": "CuSCN", "space_group": "P6_3mc", "property": "lattice thermal conductivity", "of": {"temperature_K": 300}, "method": {"name": "the phonons' Boltzmann equation with three-phonon, four-phonon and isotope scattering, and wave-like tunnelling between branches, on forces from r²SCAN", "program": "The DFT code, phono3py 4.13 and FourPhonon 1.3, with our own scripts for the force constants", "known_error": "In our tests near 300 K, some in PBEsol, crystals that were too anharmonic for this method or had imaginary modes came out at 0.3 to 4 times the measured value."}, "notes": ["The crystal is taken as perfectly ordered, and any mixing of its elements on one kind of site, as in a solid solution, would usually lower the conductivity, and greatly if their masses differ widely.", "Wavevectors q are in the reciprocal axes of the conventional cell.", "The remaining notes are on the crystal's structure and ground state.", "r²SCAN puts Cu's and Ag's filled d levels too high, so such a compound's gap is typically 0.6 to 1.1 eV too narrow, and can close."], "caution": "Some of these results are doubtful; see the notes after them.", "structure": {"cell": {"a": 3.789, "c": 10.915}, "sites": [["Cu", "2b", "1/3", "2/3", 0], ["C", "2b", "1/3", "2/3", 0.2793], ["N", "2b", "1/3", "2/3", 0.1726], ["S", "2b", "1/3", "2/3", 0.4315]], "relaxed_in": "r²SCAN", "starting_structure": "a calculated one from the Materials Project"}, "values": {"conductivity_W_per_m_K": null}, "ground_state": {"method": "r²SCAN", "program": "dft", "energy_above_hull_meV_per_atom": 286, "magnetic_order": "none"}, "notes_on_the_results": {"notes": ["The conductivity isn't settled, since the calculation gives its phonons a mean width of 9.0% of their frequencies, which is too wide for the method, whose limit is 8%. That width may be the method's error, since the crystal has stiff bonds, with phonons up to 2203 cm⁻¹, and where such bonds swing, as in a molecular ion, this method can overstate four-phonon scattering. Without four-phonon scattering, whose calculated rates are unsure once they are so high, the mean width would be 4.7%. The fitted force constants give no imaginary phonon.", "The solution itself came to 2.28 W/(m K), as a mean over directions. That and the figures below may be far off, and count as no values. In our tests, crystals that were too anharmonic mostly came out at 0.4 to 0.9 times their measured conductivities, but CuI at 4 times. The force constants were fitted to the forces in 108 randomly displaced supercells, with Born charges found by perturbation theory with r²SCAN.", "By direction, the solution came to 1.88 W/(m K) in the plane of a and b, and 3.10 along c.", "The heat capacity is 1.90 MJ/(m³ K). In displacements as large as classical thermal motion's, the cubic forces are 20% of the harmonic ones. The strongest bonds set that figure, which says little of a loosely held atom. Over all the modes, most of which carry little heat, the phonons' widths are on average 9.0% of their frequencies, and would be 4.7% without four-phonon scattering. Four-phonon collisions make 46% of the scattering of those that carry the heat.", "Half of the heat is carried by phonons below 52 cm⁻¹, and nine tenths below 103, in a spectrum that reaches 2203 and whose widest gap runs from 783 to 2168. Half is carried by free paths of over 13 nm, in modes that hold 1.6% of the heat capacity. Half is carried by phonons that are faster than 2.0 km/s, and half by those that live longer than 4.3 ps. These medians follow whichever modes still carry the heat, so more scattering can raise them.", "By frequency, in steps of 20 cm⁻¹ from zero, the shares of the heat are 16, 20, 27, 18, 9, 2 and 4%, with 5% above 140. By branch, counted from the lowest at each wavevector, the first 6 carry 23, 19, 15, 14, 21 and 1%, and the other 18 together 7%.", "These are the 8 modes with the largest shares of the heat on this mesh of 1,445 wavevectors, each with its number of equivalent wavevectors, its frequency, speed and lifetime, and their joint share: branch 2 at q = (1/17, 0, 0), ×6, 12 cm⁻¹, 1.9 km/s, 170 ps, 6.9%; branch 5 at q = (1/17, 0, 1/5), ×12, 54 cm⁻¹, 7.7 km/s, 3.9 ps, 4.3%; branch 1 at q = (1/17, 0, 0), ×6, 10 cm⁻¹, 1.7 km/s, 130 ps, 4.2%; branch 5 at q = (1/17, 1/17, 1/5), ×12, 59 cm⁻¹, 6.2 km/s, 4.3 ps, 2.5%; branch 2 at q = (1/17, 0, 1/5), ×12, 25 cm⁻¹, 3.3 km/s, 11 ps, 2.3%; branch 1 at q = (1/17, 0, 1/5), ×12, 16 cm⁻¹, 1.8 km/s, 36 ps, 2.3%; branch 5 at q = (0, 0, 1/5), ×2, 52 cm⁻¹, 8.2 km/s, 6.9 ps, 1.9%; branch 2 at q = (1/17, 1/17, 0), ×6, 21 cm⁻¹, 1.9 km/s, 50 ps, 1.6%. The modes nearest Γ also stand for the longer waves that the mesh misses, so their shares, and those of the lowest frequencies, depend on the mesh. The four-phonon rates are sampled at random, so the lifetime and share of a mode that is scattered mostly that way can be far off.", "It would be 145% higher without four-phonon scattering, the same with one isotope of each element, and the same by relaxation times. The rise without four-phonon scattering is more than those collisions' share suggests, partly since it rests on modes with little other scattering, which are sampled coarsely. Tunnelling between modes gives 9% of it, or 0.21 W/(m K), which is left out of the shares of the heat above. Our own correction for the longest sound waves, which phono3py's mesh samples poorly, gives 10% of the conductivity. In grains of 100 nm, whose walls scatter every phonon, it is 1.81 W/(m K), or 79% as much. Of the heat in those grains, tunnelling aside, half is carried below 57 cm⁻¹ and nine tenths below 123, and the lowest three branches carry 51%. With the bulk crystal's tunnelling, the conductivity within such a grain is 1.34 W/(m K) along a, 1.34 along b and 2.74 along c. Tunnelling isn't calculated again for the mean values without four-phonon scattering, with one isotope of each element and in grains, but is held at 0.21 W/(m K).", "By the fitted force constants, the lowest optical mode at Γ is 29 cm⁻¹, moving the atoms mostly perpendicular to c, with 69% of its kinetic energy on Cu and 29% on S; and the lowest mode of the waves that double the cell, at A, is 22 cm⁻¹, moving the atoms mostly perpendicular to c, with 61% of its kinetic energy on Cu and 28% on S. Under 40 cm⁻¹ the fit can be off by tens of cm⁻¹, and can hide a weak instability.", "At 300 K its phonons are strongly damped. Heat then also shifts their frequencies, which is left out, and can change the value by a third or more. The widths and the four-phonon share may be too high, and the conductivity too low, since the crystal has stiff bonds, with phonons up to 2203 cm⁻¹, and where such bonds swing, as in a molecular ion, this method can overstate four-phonon scattering.", "A separate calculation of its harmonic spectrum, by frozen waves, found no imaginary mode at its own wavevectors."]}, "run_times": {"this_property": ["Drawing of randomly displaced supercells: 1 s on 4 vCPUs (AMD EPYC).", "r²SCAN single point, 112 runs: from 9 s (24 atoms, 2×2×2 k-mesh) to 34 s (40 atoms, 8 k-points) on 4 vCPUs (AMD EPYC), summing to 36 min.", "r²SCAN DFPT permittivity and Born charges with their ground state (8 atoms, 147 k-points, further k-points of its own for the field's response): 54 s on 4 vCPUs (Intel Xeon Platinum 8488C).", "phono3py and FourPhonon, phonon Boltzmann transport with three-phonon scattering and randomly sampled four-phonon processes, after a fit of force constants to given forces (8 atoms, 1,445 three-phonon q-points): 6.4 min on 16 vCPUs (AMD EPYC).", "Together these used 4.2 vCPU-hours."]}}